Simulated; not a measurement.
{"formula": "SrCaYBiO6", "space_group": "P-1", "property": "band gap", "method": {"name": "HSE06, without phonons or spin–orbit coupling, but for the values that name the coupling", "program": "dft", "known_error": "In our tests on 150 semiconductors to which it gave 1 to 4 eV, HSE06 missed the measured gap by 0.3 eV on average, and was up to about 1 eV too narrow in ionic ones."}, "notes": ["The change that spin–orbit coupling makes to the gap is from HSE06 made self-consistent with it.", "Coordinates of k are in the reciprocal axes of the conventional cell."], "caution": "The crystal's structure or ground state is in some doubt; see the notes after the results.", "values": {"band_gap_eV": 3.82, "gap_type": "indirect", "valence_top_at": "zone-boundary point k = (0.5, 0, 0.5)", "conduction_bottom_at": "Γ", "least_direct_gap_eV": 4.0, "least_direct_gap_at": "Γ", "band_gap_with_spin_orbit_eV": 3.85, "least_direct_gap_with_spin_orbit_eV": 4.03}, "structure": {"cell": {"a": 5.788, "b": 5.964, "c": 8.309, "alpha": 90.01, "beta": 89.86, "gamma": 89.89}, "sites": [["Sr", "2i", 0.0106, 0.5501, 0.2491], ["Ca", "2i", 0.4864, 0.0485, 0.2502], ["Y", "1a", 0, 0, 0], ["Y", "1h", 0.5, 0.5, 0.5], ["Bi", "1b", 0, 0, 0.5], ["Bi", "1e", 0.5, 0.5, 0], ["O", "2i", 0.1164, 0.0294, 0.7406], ["O", "2i", 0.1903, 0.2895, 0.4474], ["O", "2i", 0.2052, 0.3071, 0.045], ["O", "2i", 0.294, 0.8091, 0.4384], ["O", "2i", 0.3154, 0.7948, 0.063], ["O", "2i", 0.4062, 0.5585, 0.7589]], "relaxed_in": "r²SCAN", "starting_structure": "a calculated one from the Materials Project"}, "ground_state": {"method": "r²SCAN", "program": "dft", "energy_above_hull_meV_per_atom": 3, "band_gap_eV": 2.75, "band_gap_with_spin_orbit_eV": 2.79, "magnetic_order": "none"}, "notes_on_the_results": {"notes": ["The remaining notes are on the crystal's structure and ground state.", "Learned potentials relaxed some other structures of this formula and put them higher, and DFT didn't calculate them, so one may still be lower."]}, "run_times": {"this_property": ["HSE06 single point (20 atoms, 32 k-points): 15 s on 16 vCPUs (AMD EPYC).", "HSE06 single point with band energies (20 atoms, 18 k-points, bands at 2 k-points): 16 s on 16 vCPUs (AMD EPYC).", "HSE06+SOC single point with band energies (20 atoms, 18 k-points, bands at 2 k-points): 83 s on 32 vCPUs (Intel Xeon).", "Together these used 53 vCPU-minutes."]}}